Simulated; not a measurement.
{"material": "amorphous Co₆₇Fe₂₁Hf₁₂", "nominal_atomic_percent": {"Co": 67.0, "Fe": 21.0, "Hf": 12.0}, "how_its_cells_were_made": "The learned potential PET-OMat-S 1.0 cooled 4 melts of about 100 atoms (starting temperature 1900 to 2000 K) at 15 to 46 K/ps, with its pressure corrected to DFT's, to 45% of their starting temperature, and then to 300 K in a few ps. VASP, in r²SCAN at one k-point, with collinear spin from a ferromagnetic start, then relaxed each glass's atoms and volume at 0 K. So fast a quench leaves more disorder than a real glass has, and the composition may really crystallise or unmix.", "cell": "Number 4 of 4. One cell's values scatter about the glass's.", "atoms_in_the_cell": {"Co": 68, "Fe": 21, "Hf": 12}, "structure": {"method": "A learned potential's quench, relaxed in r²SCAN by VASP.", "cubic_cell_side_angstrom": 10.749, "positions_angstrom": {"Co": [[1.87, 9.34, 10.24], [4.64, 1.05, 9.2], [3.67, 9.35, 8.63], [5.37, 3.48, 4.95], [7.18, 4.04, 6.53], [2.7, 2.83, 8.54], [0.57, 5.71, 4.52], [5.3, 10.37, 7.27], [1.0, 8.7, 2.41], [8.6, 1.71, 10.33], [2.82, 7.37, 4.21], [3.69, 4.55, 2.46], [3.7, 2.5, 3.44], [3.86, 7.39, 7.06], [7.73, 2.96, 8.5], [8.04, 2.43, 1.93], [4.94, 4.89, 0.32], [3.93, 10.39, 0.23], [3.77, 7.76, 10.44], [0.67, 0.09, 8.18], [2.29, 0.86, 9.7], [0.27, 3.33, 4.97], [9.1, 8.8, 2.77], [4.84, 6.08, 4.19], [8.44, 7.35, 8.79], [1.4, 10.61, 5.83], [1.6, 2.71, 0.24], [10.35, 9.18, 0.7], [9.03, 6.81, 4.29], [10.24, 2.57, 1.05], [10.64, 0.42, 10.31], [9.87, 9.39, 7.21], [4.65, 8.64, 3.57], [6.85, 9.81, 2.81], [6.0, 9.46, 9.69], [5.9, 10.16, 4.88], [10.65, 10.46, 3.6], [2.95, 2.87, 5.93], [4.44, 6.69, 1.93], [9.2, 0.26, 1.53], [7.11, 5.5, 4.59], [7.99, 3.02, 4.45], [7.69, 6.65, 6.66], [4.48, 6.14, 8.93], [3.16, 4.85, 7.43], [1.91, 6.6, 6.26], [8.18, 6.32, 1.94], [1.71, 1.57, 4.26], [9.41, 2.89, 6.74], [3.07, 8.68, 1.76], [0.22, 4.91, 0.77], [6.01, 1.62, 3.51], [5.99, 7.67, 8.13], [9.42, 7.13, 0.16], [10.23, 1.95, 3.23], [9.21, 0.91, 8.0], [4.14, 0.89, 5.21], [2.05, 6.99, 8.73], [10.45, 6.88, 2.36], [1.18, 7.24, 0.35], [6.87, 0.84, 8.83], [7.41, 9.44, 7.53], [6.79, 5.26, 8.67], [9.05, 4.98, 8.0], [6.38, 2.99, 10.5], [2.51, 9.98, 3.81], [7.83, 8.85, 0.82], [3.08, 0.65, 7.39]], "Fe": [[1.66, 8.85, 7.41], [1.01, 2.04, 6.87], [0.79, 4.64, 7.05], [1.89, 6.13, 2.4], [5.33, 5.46, 6.58], [6.67, 7.43, 3.13], [2.81, 4.82, 4.73], [1.49, 3.45, 2.54], [4.35, 0.14, 2.61], [9.31, 4.97, 5.67], [5.79, 7.89, 5.71], [5.39, 8.87, 1.26], [4.92, 2.36, 7.08], [8.59, 9.92, 9.63], [8.22, 0.69, 3.66], [10.27, 7.0, 7.03], [4.89, 3.8, 8.93], [9.97, 0.9, 5.52], [3.54, 9.33, 5.8], [10.7, 8.43, 9.19], [10.72, 5.87, 9.33]], "Hf": [[6.34, 4.27, 2.41], [10.67, 2.94, 9.14], [2.53, 5.0, 10.36], [1.57, 0.54, 1.67], [4.03, 2.41, 0.72], [8.47, 4.49, 10.72], [9.5, 4.45, 2.95], [6.47, 6.86, 0.01], [7.19, 1.29, 6.18], [8.29, 9.11, 5.17], [6.54, 0.62, 0.8], [0.49, 8.36, 4.86]]}}, "density": {"method": "The volume that VASP's r²SCAN gave after the learned potential's quench.", "known_error": "Against 31 measured amorphous metals it was 3% high on average, and its root-mean-square error in a change was 9%.", "g_per_cm3": 9.79}}